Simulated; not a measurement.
{"material": "YCoGa5", "space_group": "P4/mmm (123)", "method": "Plane-wave PAW DFT in our DFT code, on a perfect, fully ordered crystal, which may really be disordered, or stable only at another pressure or temperature. The main method, r²SCAN, relaxed it at 0 K within its space group, and searched its primitive cell for a lower electronic or magnetic state. Its Fermi surface is in r²SCAN, PBEsol, LAK (the meta-GGA of Lebeda, Aschebrock and Kümmel), HSE06 and r²SCAN with spin–orbit coupling, all from that structure and any moments, with no further search. Spin–orbit coupling is left out unless it's named. The interpolated bands were cut into sheets at a row of energies, for a thermal mean at 295 K, and Chambers's formula was summed over the electrons' semiclassical orbits on them, without magnetic breakdown. Except in any section on phonons, the scattering isn't calculated. Every state is assumed to have either the same mean free path λ or the same relaxation time, whose size then cancels from the weak-field Hall coefficient.", "definitions": "The Hall tensor R is that of E = (R B) × J, and is negative for electrons. Its mean is a third of its trace. The Hall density is 1/|eR|, from that mean, and counts the carriers only for a single round pocket. ρλ is the resistivity times an equal path, and its mean is that of the mean conductivity. The Hall mobility is the size of the mean R over the mean resistivity, so in an anisotropic metal it mixes directions. It's left out where the anisotropy is extreme, or puts it above the mobility for every choice of axes. The ballistic conductance is per area of the named plane. x lies along a, y in the plane of a and b, and z at right angles to both.", "tests": "Our tests, as shares of a Hall tensor's largest component (or of 0.5e-10 m³/C, if that is more), for assumed scattering: in the main method, finer meshes and sheets moved about 4,000 metals' tensors at 0 K by a median 0.3%, about one in 100 by over 10%, and the worst by 56%. Our own sum over the triangles stands in for the orbits where the usual sheets failed, where ρλ differs over tenfold between directions, or where the tensors at 0 and 295 K lie very far apart. In PBEsol, VASP with BoltzTraP2 repeated 131 cells of up to 8 atoms within a median 2.5% for equal paths and 5% for equal times, though a tenth were over about 20% off, and the worst 73%. The finer settings moved the mean transverse magnetoresistance at 100 T nm by a median 0.3% of itself and up to 20%, where it's over 0.001%. HSE06's k-mesh is twice as coarse as the others', and neither it nor the phonons' meshes were tested.", "lab_check": "Our Hall coefficients missed their lab check, which was fixed beforehand for equal paths. In 15 nonmagnetic compounds at room temperature, two of them silicides and none an aluminide, the main method's differed from the measured ones by a median 59%, with one sign wrong, and 5 of 14 elements' signs were wrong too. For equal times the compounds' differed by 57%, with no sign wrong. With the phonons' own scattering they differed by 39%, with no sign wrong, in the 14 that gave a value. Most of the measurements are of films or were read off figures, and three doubtful ones were left out. Other studies of three of our worst misses, which we looked for only afterwards, differ from those used by up to tenfold and lie nearer to ours, so these figures may overstate our errors up to twofold.", "doubts": ["Some of these results are doubtful; see the notes after them."], "with_the_phonons'_scattering": "Its phonons weren't calculated, so its stability is unchecked too.", "Hall_coefficient_at_295_K_for_assumed_scattering_1e-10_m3_C": {"r²SCAN": {"equal_mean_free_paths": {"field along a": 2.15, "field along c": -1.96, "mean": 0.775}, "equal_relaxation_times": {"field along a": 0.556, "field along c": -2.42, "mean": -0.438}}, "PBEsol": {"equal_mean_free_paths": {"field along a": 2.58, "field along c": -1.85, "mean": 1.1}, "equal_relaxation_times": {"field along a": 1.18, "field along c": -2.27, "mean": 0.028}}, "LAK": {"equal_mean_free_paths": {"field along a": 1.91, "field along c": -1.87, "mean": 0.648}, "equal_relaxation_times": {"field along a": 0.253, "field along c": -2.45, "mean": -0.648}}, "HSE06": {"equal_mean_free_paths": {"field along a": 1.99, "field along c": -2.16, "mean": 0.609}, "equal_relaxation_times": {"field along a": 0.29, "field along c": -2.62, "mean": -0.679}}, "r²SCAN with spin–orbit coupling": {"equal_mean_free_paths": {"field along a": 2.17, "field along c": -1.98, "mean": 0.788}, "equal_relaxation_times": {"field along a": 0.591, "field along c": -2.46, "mean": -0.426}}}, "its_mean_for_equal_paths": {"sign": "All 5 methods with a value have it positive, though they share that assumption.", "range_across_methods_1e-10_m3_C": 0.491, "as_percent_of_their_mean_size": 63.0, "equal_times_give_the_opposite_sign_in": ["r²SCAN", "LAK", "HSE06", "r²SCAN with spin–orbit coupling"]}, "from_that_mean": {"PBEsol": {"sign": "as of holes", "Hall_density_1e22_per_cm3": 5.67, "Hall_density_per_atom": 0.96, "Hall_mobility_for_each_nm_of_path_cm2_V_s": 0.685}}, "by_band_in_r²SCAN_for_equal_paths": {"about": "The bands near the Fermi level, upwards in energy, but for those with next to no part. Two that a screw axis sticks together on a face of the zone count as one.", "bands": [{"percent_of_the_conductivity": 0.0, "part_of_the_mean_Hall_coefficient_1e-10_m3_C": 0.03}, {"percent_of_the_conductivity": 34.1, "part_of_the_mean_Hall_coefficient_1e-10_m3_C": 2.66}, {"percent_of_the_conductivity": 39.8, "part_of_the_mean_Hall_coefficient_1e-10_m3_C": -1.28}, {"percent_of_the_conductivity": 26.1, "part_of_the_mean_Hall_coefficient_1e-10_m3_C": -0.63}]}, "magnetoresistance": {"about": "The rise of the resistivity in a field, in % and to no finer than 0.001, for equal paths. It depends only on the field times the path. A mean is over fields and currents along x, y and z. These values have no lab check.", "transverse_mean": {"r²SCAN": {"100 T nm": 1.4, "1000 T nm": 41.0}, "PBEsol": {"100 T nm": 1.3, "1000 T nm": 37.0}, "LAK": {"100 T nm": 1.6, "1000 T nm": 45.0}, "HSE06": {"100 T nm": 1.6, "1000 T nm": 43.0}, "r²SCAN with spin–orbit coupling": {"100 T nm": 1.4, "1000 T nm": 41.0}}, "longitudinal_mean": {"r²SCAN": {"100 T nm": 0.44, "1000 T nm": 9.6}, "PBEsol": {"100 T nm": 0.42, "1000 T nm": 9.0}, "LAK": {"100 T nm": 0.45, "1000 T nm": 9.9}, "HSE06": {"100 T nm": 0.43, "1000 T nm": 9.8}, "r²SCAN with spin–orbit coupling": {"100 T nm": 0.4, "1000 T nm": 9.4}}, "in_r²SCAN_at_100_T_nm": {"field along x": {"current along x": 0.31, "current along y": 0.84, "current along z": 2.8}, "field along y": {"current along x": 0.84, "current along y": 0.31, "current along z": 2.8}, "field along z": {"current along x": 0.62, "current along y": 0.62, "current along z": 0.69}}}, "Fermi_surface": {"r²SCAN": {"rho_lambda_1e-16_ohm_m2": {"along a": 14.0, "along c": 27.4, "mean": 16.7}, "mean_speed_1e5_m_s": 7.76, "ballistic_conductance_1e15_S_m2": {"(001)": 0.324, "(100)": 0.477, "(110)": 0.513, "(101)": 0.456, "(111)": 0.489}}, "PBEsol": {"rho_lambda_1e-16_ohm_m2": {"along a": 13.7, "along c": 24.5, "mean": 16.1}, "mean_speed_1e5_m_s": 7.48, "ballistic_conductance_1e15_S_m2": {"(001)": 0.352, "(100)": 0.487, "(110)": 0.529, "(101)": 0.474, "(111)": 0.506}}, "LAK": {"rho_lambda_1e-16_ohm_m2": {"along a": 14.4, "along c": 34.8, "mean": 17.9}, "mean_speed_1e5_m_s": 7.83, "ballistic_conductance_1e15_S_m2": {"(001)": 0.276, "(100)": 0.462, "(110)": 0.491, "(101)": 0.427, "(111)": 0.463}}, "HSE06": {"rho_lambda_1e-16_ohm_m2": {"along a": 13.9, "along c": 29.1, "mean": 16.8}, "mean_speed_1e5_m_s": 9.12, "ballistic_conductance_1e15_S_m2": {"(001)": 0.318, "(100)": 0.482, "(110)": 0.515, "(101)": 0.454, "(111)": 0.489}}, "r²SCAN with spin–orbit coupling": {"rho_lambda_1e-16_ohm_m2": {"along a": 14.0, "along c": 27.7, "mean": 16.8}, "mean_speed_1e5_m_s": 7.71, "ballistic_conductance_1e15_S_m2": {"(001)": 0.32, "(100)": 0.476, "(110)": 0.512, "(101)": 0.455, "(111)": 0.488}}}, "at_0_K": {"Hall_coefficient_1e-10_m3_C": {"r²SCAN": {"equal_mean_free_paths": {"field along a": 2.1, "field along c": -1.97, "mean": 0.741}, "equal_relaxation_times": {"field along a": 0.566, "field along c": -2.42, "mean": -0.429}}}, "largest_change_of_a_component_with_finer_meshes_and_sheets_in_r²SCAN": {"equal_mean_free_paths": {"1e-10_m3_C": 0.003, "percent_of_the_largest_component": 0.2}, "equal_relaxation_times": {"1e-10_m3_C": 0.004, "percent_of_the_largest_component": 0.2}}}, "copper_calculated_likewise": {"Hall_coefficient_at_295_K_1e-10_m3_C": {"with_the_phonons'_scattering": {"r²SCAN": -0.399, "PBEsol": -0.389, "RPBE": -0.477}, "equal_mean_free_paths": {"r²SCAN": -0.357, "PBEsol": -0.358, "LAK": -0.35, "HSE06": -0.375}, "equal_relaxation_times": {"r²SCAN": -0.452, "PBEsol": -0.453, "LAK": -0.444, "HSE06": -0.472}}, "transverse_magnetoresistance_at_100_T_nm_percent": {"r²SCAN": 0.027, "PBEsol": 0.027, "LAK": 0.027, "HSE06": 0.028}}, "structure_in_r²SCAN": {"conventional_cell": {"lengths_A": [4.1866, 4.1866, 6.7639], "angles_deg": [90.0, 90.0, 90.0]}, "primitive_vectors_A": [[4.1866, 0.0, 0.0], [0.0, 4.1866, 0.0], [0.0, 0.0, 6.7639]], "fractional_sites": [["Y", 0.0, 0.0, 0.0], ["Co", 0.0, 0.0, 0.5], ["Ga", 0.5, 0.5, 0.0], ["Ga", 0.0, 0.5, 0.3124], ["Ga", 0.5, 0.0, 0.3124], ["Ga", 0.0, 0.5, 0.6876], ["Ga", 0.5, 0.0, 0.6876]]}, "notes_on_the_results": {"doubts": ["The mean Hall coefficient's sign depends on the scattering: r²SCAN's for equal paths is the opposite of that for equal times, and so may be wrong.", "In r²SCAN its bands' parts of the mean Hall coefficient for equal paths nearly cancel, so unequal scattering could change even its sign."]}, "run_times": ["r²SCAN relaxation of the crystal, with a search for lower electronic states, in our DFT code (7 atoms): 160 s on 32 vCPUs (Intel Xeon).", "r²SCAN Fermi sheets at 295 K, with their orbits in a magnetic field, in our DFT code (7 atoms): 294 s on 16 vCPUs (AMD EPYC).", "r²SCAN Fermi sheets at 0 K, with their orbits in a magnetic field, in our DFT code, 2 runs (7 atoms): 31 to 98 s each on 16 vCPUs (Intel Xeon).", "PBEsol Fermi sheets at 295 K, with their orbits in a magnetic field, in our DFT code (7 atoms): 258 s on 16 vCPUs (Intel Xeon).", "LAK Fermi sheets at 295 K, with their orbits in a magnetic field, in our DFT code (7 atoms): 121 s on 16 vCPUs (Intel Xeon).", "HSE06 Fermi sheets at 295 K, with their orbits in a magnetic field, in our DFT code (7 atoms): 124 s on 16 vCPUs (AMD EPYC).", "r²SCAN with spin–orbit coupling Fermi sheets at 295 K, with their orbits in a magnetic field, in our DFT code (7 atoms): 106 s on 16 vCPUs (AMD EPYC)."]}